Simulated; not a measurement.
{"formula": "Sc5Pt6Sn", "space_group": "Immm", "property": "Mössbauer parameters", "of": {"nucleus": "119Sn"}, "method": {"name": "r²SCAN", "program": "dft", "known_error": "In our tests its isomer shifts missed 27 measured ones by 0.12 mm/s on average, and its splittings were typically a quarter off, and too large for tin(II)."}, "notes": ["The parameters are for atoms at rest. Velocities are for the γ ray of 23.87 keV. The splitting has the sign of eQVzz, for the excited level's tabulated quadrupole moment Q of −132 mb (Stone, IAEA, INDC(NDS)-0833, 2021).", "The isomer shift is against CaSnO₃ or SnO₂, from the density at the nucleus by a straight line that is fitted to the measured shifts of 27 sites. How well it ranks similar crystals hasn't been tested.", "Spin–orbit coupling is left out, which can move the gradients at and beside Pt and Sn. In our tests it moved some heavy elements' by next to nothing, and Bi's in Bi₂Se₃ by over half."], "structure": {"cell": {"a": 4.612, "b": 6.669, "c": 13.882}, "sites": [["Sc", "2a", 0, 0, 0], ["Sc", "4i", 0, 0, 0.3397], ["Sc", "4j", 0.5, 0, 0.1688], ["Pt", "4h", 0, 0.2729, 0.5], ["Pt", "8l", 0, 0.2418, 0.1739], ["Sn", "2d", 0.5, 0, 0.5]], "relaxed_in": "r²SCAN", "starting_structure": "a calculated one from the Alexandria database"}, "values": {"sites": {"Sn": {"isomer_shift_mm_per_s": 1.71, "quadrupole_splitting_mm_per_s": -0.34, "Vzz_1e21_V_per_m2": 3.96, "asymmetry": 0.43, "Vzz_axis": "along b"}}}, "ground_state": {"method": "r²SCAN", "program": "dft", "energy_above_hull_meV_per_atom": 45, "magnetic_order": "none"}, "notes_on_the_results": {"notes": ["By Löwdin's projections, Sn's valence shell holds 1.49 s and 3.05 p electrons, of which the p orbital along the axis of Vzz holds 0.97 electrons, and the two across it 1.04 each on average. These counts move charge from anions to cations, so they compare only between sites with like neighbours, and to about 0.03 electron. In our tests an imbalance of under 0.2 electron followed the gradient poorly. In a few test crystals an s electron was worth about +3.6 mm/s of shift, and a p electron −0.4."]}, "run_times": {"this_property": ["r²SCAN single point with electric field gradients, 2 runs (12 atoms): 10 s (432 k-points) and 20 s (960 k-points) on 16 vCPUs (AMD EPYC).", "r²SCAN single point (12 atoms, 432 k-points): 13 s on 16 vCPUs (AMD EPYC).", "Together these used 11 vCPU-minutes."]}}